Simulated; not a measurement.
{"formula": "Cu2MgSiSeS3", "space_group": "Cm", "property": "infrared spectrum", "method": {"name": "r²SCAN, from the harmonic vibrations at Γ and the Born charges", "program": "dft", "known_error": "In our tests of r²SCAN on 200 measured infrared and Raman lines of 41 crystals, half of the frequencies were within 1.6% and nine in ten within 7%, soft ones worst, but no intensity was compared with a measurement."}, "notes": ["By symmetry, the optical modes are 12A′ + 9A″, seen in both Raman and infrared spectra.", "Only a few kinds of bond are examined in naming a mode's motion, so it may also stretch others.", "The lines are at their harmonic, transverse frequencies. Stability away from Γ wasn't calculated. Intensities are areas, averaged over directions and for a mole of the formula as it's written. A relative one has the largest as 100. Brackets give the direction of the field that is absorbed. Only the main shares of the kinetic energy are given.", "The remaining notes are on the crystal's structure and ground state.", "r²SCAN puts Cu's and Ag's filled d levels too high, so such a compound's gap is typically 0.6 to 1.1 eV too narrow, and can close."], "values": {"infrared_active_lines": 21, "strongest_line_cm-1": 494, "its_intensity_km_per_mol": 646, "total_intensity_km_per_mol": 2452, "highest_polar_longitudinal_frequency_cm-1": 527, "lines": [{"frequency_cm-1": 77, "symmetry": "A′ (⊥ b)", "relative_intensity": 0, "raman_active": true, "kinetic_energy": "Cu 44%, Se 28%"}, {"frequency_cm-1": 82, "symmetry": "A″ (∥ b)", "relative_intensity": 0, "raman_active": true, "kinetic_energy": "Cu 82%"}, {"frequency_cm-1": 89, "symmetry": "A″ (∥ b)", "relative_intensity": 0, "raman_active": true, "kinetic_energy": "Cu 40%, S 34%, Mg 21%"}, {"frequency_cm-1": 110, "symmetry": "A′ (⊥ b)", "relative_intensity": 0, "raman_active": true, "kinetic_energy": "Cu 76%"}, {"frequency_cm-1": 114, "symmetry": "A″ (∥ b)", "relative_intensity": 0, "raman_active": true, "kinetic_energy": "Cu 84%"}, {"frequency_cm-1": 142, "symmetry": "A′ (⊥ b)", "relative_intensity": 0, "raman_active": true, "kinetic_energy": "Cu 37%, Mg 31%"}, {"frequency_cm-1": 162, "symmetry": "A′ (⊥ b)", "relative_intensity": 6, "raman_active": true, "kinetic_energy": "Se 27%, Cu 25%, Mg 20%"}, {"frequency_cm-1": 185, "symmetry": "A″ (∥ b)", "relative_intensity": 6, "raman_active": true, "kinetic_energy": "Se 62%, Cu 31%"}, {"frequency_cm-1": 204, "symmetry": "A′ (⊥ b)", "relative_intensity": 2, "raman_active": true, "kinetic_energy": "S 39%, Cu 29%, Se 17%"}, {"frequency_cm-1": 237, "symmetry": "A″ (∥ b)", "relative_intensity": 1, "raman_active": true, "kinetic_energy": "S 55%, Si 15%"}, {"frequency_cm-1": 251, "symmetry": "A′ (⊥ b)", "relative_intensity": 21, "raman_active": true, "kinetic_energy": "S 39%, Mg 36%, Se 23%"}, {"frequency_cm-1": 274, "symmetry": "A′ (⊥ b)", "relative_intensity": 4, "raman_active": true, "kinetic_energy": "S 68%"}, {"frequency_cm-1": 276, "symmetry": "A″ (∥ b)", "relative_intensity": 6, "raman_active": true, "kinetic_energy": "S 90%"}, {"frequency_cm-1": 305, "symmetry": "A″ (∥ b)", "relative_intensity": 3, "raman_active": true, "kinetic_energy": "S 90%"}, {"frequency_cm-1": 306, "symmetry": "A′ (⊥ b)", "relative_intensity": 26, "raman_active": true, "kinetic_energy": "S 64%, Mg 28%"}, {"frequency_cm-1": 326, "symmetry": "A″ (∥ b)", "relative_intensity": 43, "raman_active": true, "kinetic_energy": "Mg 57%, S 41%"}, {"frequency_cm-1": 332, "symmetry": "A′ (⊥ b)", "relative_intensity": 4, "raman_active": true, "kinetic_energy": "S 52%, Mg 22%"}, {"frequency_cm-1": 358, "symmetry": "A′ (⊥ b)", "relative_intensity": 25, "raman_active": true, "kinetic_energy": "S 66%, Mg 26%"}, {"frequency_cm-1": 445, "symmetry": "A′ (⊥ b)", "relative_intensity": 62, "raman_active": true, "kinetic_energy": "Si 63%, S 32%", "motion": "stretches Si–Se and Si–S"}, {"frequency_cm-1": 477, "symmetry": "A″ (∥ b)", "relative_intensity": 69, "raman_active": true, "kinetic_energy": "Si 59%, S 41%", "motion": "stretches Si–S"}, {"frequency_cm-1": 494, "symmetry": "A′ (⊥ b)", "relative_intensity": 100, "raman_active": true, "kinetic_energy": "Si 63%, S 37%", "motion": "stretches Si–S"}]}, "structure": {"cell": {"a": 7.73, "b": 7.718, "c": 6.441, "beta": 126.28}, "sites": [["Cu", "4b", 0, 0.236, 0], ["Mg", "2a", 0.4921, 0, 0.4727], ["Si", "2a", 0.9837, 0, 0.4826], ["Se", "2a", 0.3494, 0, 0.746], ["S", "2a", 0.8867, 0, 0.7336], ["S", "4b", 0.3639, 0.2769, 0.234]], "relaxed_in": "r²SCAN", "starting_structure": "a calculated one from the Open Quantum Materials Database"}, "ground_state": {"method": "r²SCAN", "program": "dft", "energy_above_hull_meV_per_atom": 15, "magnetic_order": "none"}, "notes_on_the_results": {"notes": ["The Born charges, as means over directions and each element's atoms, are 0.67 for Cu, 2.19 for Mg, 2.91 for Si, −1.47 for Se and −1.66 for S. A line's dipole needn't follow from the mean Born charges, since their principal values run from −2.09 to −1.01 for Se and from −2.43 to −1.07 for S."]}, "run_times": {"this_property": ["r²SCAN DFPT Γ-point phonons, permittivity and Born charges with their ground state (8 atoms, 100 k-points, further k-points of its own for the field's response): 38 s on 16 vCPUs (AMD EPYC)."]}}